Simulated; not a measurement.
{"formula": "Cs2CrAs2", "space_group": "Ibam", "property": "band gap", "method": {"name": "HSE06, without phonons or spin–orbit coupling", "program": "dft", "known_error": "In our tests HSE06 and r²SCAN disagreed on which magnets are half-metals, as on Co₂MnSi and Co₂FeSi, and we have no test of one spin's gap against measurement."}, "notes": ["The run keeps the crystal's symmetry, so it could miss a gap that needs orbitals or charges to order.", "HSE06 exaggerates a metal's splitting of the spins, and can make a half-metal of one that really has no such gap, or no moments.", "The remaining notes are on the crystal's structure and ground state.", "r²SCAN puts the magnetic metals Cr, Fe and Co too low in energy beside many of their compounds, so one that has been made can seem unstable, most of all where that element is among its competing phases.", "r²SCAN+rVV10 can give a metal moments that are too large, or that the real one lacks, and can choose the wrong order."], "caution": "The crystal's structure or ground state is in some doubt; see the notes after the results.", "structure": {"cell": {"a": 7.637, "b": 14.261, "c": 6.478}, "sites": [["Cs", "8j", 0.1505, 0.3466, 0], ["Cr", "4a", 0, 0, 0.25], ["As", "8j", 0.1647, 0.0888, 0]], "relaxed_in": "r²SCAN+rVV10", "starting_structure": "a calculated one from the Open Quantum Materials Database"}, "values": {"band_gap_eV": 0.0, "gap_of_one_spin_eV": 2.48}, "ground_state": {"method": "r²SCAN+rVV10", "program": "dft", "energy_above_hull_meV_per_atom": 20, "band_gap_eV": 0.0, "magnetic_order": "ferromagnetic", "kind_of_order_is_decided_in_this_method": false}, "notes_on_the_results": {"notes": ["It is a half-metal in HSE06: the minority spin has a gap of 2.48 eV, with the Fermi level about 1.2 eV above the gap's lower edge.", "In r²SCAN+rVV10 it is a half-metal too.", "The remaining notes are on the crystal's structure and ground state.", "The magnetic order is undecided, since the lowest states are too close to rank with confidence."]}, "run_times": {"this_property": ["HSE06 single point with band energies (10 atoms, 48 k-points, bands at 11 k-points, spin-polarised): 90 s on 16 vCPUs (Intel Xeon).", "HSE06 single point (10 atoms, 48 k-points, spin-polarised): 69 s on 16 vCPUs (Intel Xeon).", "Together these used 42 vCPU-minutes."]}}